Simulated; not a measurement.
{"material": "amorphous Ti₅₄Nb₂₆W₂₀ oxide", "family": "optical oxide films and glasses", "design": {"base": "Ti", "second": "Nb", "second_percent": 26, "third": "W", "third_percent": 20, "fourth": null, "fourth_percent": 0}, "nominal_atomic_percent": {"Nb": 7.81, "O": 69.97, "Ti": 16.22, "W": 6.01}, "method": "One cell of this glass, which learned potentials quenched from the melt and DFT then relaxed. One cell's values scatter about the glass's. Springs kept the hot anions from pairing. So fast a quench leaves more disorder than a real glass has, and the composition may really crystallise or unmix. VASP then calculated the cells in r²SCAN+rVV10 at one k-point, without spin. A cell counts as relaxed if no force is over 0.15 eV/Å. A learned potential proposes how the ions follow a strain or a field, and directions in which it slides are pinned. That can leave one cell's modulus a fifth too high. The moduli are Voigt's averages, an upper bound. Neighbours are counted within 1.32 times the cation's usual distance to its three nearest anions, and their means are over the cations. The mean bond length averages each kind of bond's median. The formation energy is from the elements' crystals and molecules, whose runs had their own cutoff and k-meshes, with no correction. The electrons' responses are plain r²SCAN's. The spectrum is of independent electrons on a finer mesh, with the empty bands raised by HSE06's shift. Tauc's line is fitted where α is 30,000 to 200,000 per cm, and no gap is given where it ends well below the cells' lowest transitions. The index is at 633 nm, from ε∞ in a finite field, with that spectrum's dispersion.", "check_against_measurements": {"summary": "Against measurements on dense films and bulk glasses of oxides and oxynitrides, this method's mean error, and its root-mean-square error in a change, were: density 1% low and 5% (45 cases); Young's modulus 18% low and 21% (29 cases); index 1% high and 3% (34 cases); dielectric constant κ 3% low and 37% (76 cases); Tauc gap 13% low and 23% (31 cases, and 1 with no value). Over amorphous materials of all sorts, they were 1% high and 2% for 50 bond lengths, and 1% high and 13% for 53 coordination numbers. No formation energy or thermal conductivity was compared.", "properties": {"density": {"bar": "met", "least_change_taken_as_resolved": "12%"}, "Young's modulus": {"bar": "missed, with an error in a change of 21% (23% among films), against a bar of 11% and 64% for predicting no change", "least_change_taken_as_resolved": "26%"}, "refractive index": {"bar": "missed, with an error in a change of 4.1% among films, against a bar of 3.5% and 19% for predicting no change", "least_change_taken_as_resolved": "7%"}, "dielectric constant κ": {"bar": "missed, with an error in a change of 37% (45% among films), against a bar of 15% and 90% for predicting no change", "least_change_taken_as_resolved": "57%"}, "Tauc gap": {"bar": "missed, with an error in a change of 23%, against a bar of 9% and 39% for predicting no change", "least_change_taken_as_resolved": "26%"}, "mean bond length": {"bar": "missed, with an error in a change of 2.7% among films, against a bar of 2% and 22% for predicting no change", "least_change_taken_as_resolved": "4%"}, "mean coordination number": {"bar": "missed, with an error in a change of 13% (15% among films), against a bar of 10% and 69% for predicting no change", "least_change_taken_as_resolved": "17%"}}}, "atoms_in_the_cell": {"Nb": 8, "O": 72, "Ti": 17, "W": 6}, "density_g_per_cm3": 4.516, "youngs_modulus_gpa": 67.45, "mean_coordination": 5.258, "mean_bond_length_angstrom": 1.915, "formation_energy_ev_per_atom": -2.903, "bulk_modulus_gpa": 63.6, "shear_modulus_gpa": 25.487, "failures": [], "structure_from_the_learned_potential": {"cubic_cell_side_angstrom": 11.194, "positions_angstrom": {"Nb": [[9.541, 10.108, 8.197], [8.06, 6.291, 5.145], [4.368, 6.615, 4.334], [10.089, 3.7, 3.013], [9.079, 4.137, 8.118], [3.413, 9.036, 11.1], [3.575, 3.795, 3.793], [6.167, 3.054, 10.725]], "O": [[7.265, 6.489, 1.629], [8.751, 8.592, 1.791], [3.127, 8.025, 9.553], [10.778, 3.533, 7.571], [2.03, 3.08, 4.732], [5.064, 8.134, 3.433], [2.194, 8.188, 1.07], [9.492, 4.832, 1.489], [6.95, 1.231, 5.129], [8.148, 2.967, 3.758], [2.465, 7.231, 4.551], [3.875, 4.922, 5.265], [5.104, 2.794, 3.903], [9.645, 0.754, 5.564], [11.048, 9.839, 1.148], [8.199, 10.174, 6.833], [1.567, 10.008, 5.402], [3.355, 1.029, 6.029], [4.823, 1.816, 11.094], [6.05, 0.58, 2.322], [8.213, 2.891, 6.977], [4.748, 10.461, 10.217], [4.434, 7.304, 6.308], [4.936, 3.418, 9.029], [0.657, 3.911, 2.592], [8.964, 10.971, 2.365], [0.159, 10.136, 7.943], [9.556, 8.122, 7.959], [11.006, 7.304, 2.511], [10.035, 6.912, 0.33], [5.721, 8.861, 8.566], [8.705, 5.412, 6.793], [0.331, 8.091, 9.978], [9.746, 0.546, 0.087], [4.044, 5.506, 2.876], [9.197, 0.782, 8.7], [3.53, 0.957, 8.721], [10.743, 7.229, 5.368], [3.137, 3.274, 1.948], [1.128, 5.127, 6.096], [2.388, 3.044, 10.365], [10.095, 3.237, 10.225], [9.211, 5.393, 3.844], [10.497, 3.218, 4.982], [10.08, 9.645, 4.545], [9.798, 5.651, 9.287], [2.073, 10.12, 10.304], [5.839, 5.002, 10.945], [3.886, 10.523, 4.017], [7.077, 10.131, 0.376], [9.215, 9.476, 10.015], [8.397, 7.666, 3.91], [5.066, 7.734, 0.187], [0.737, 1.345, 6.285], [6.921, 9.998, 4.184], [7.751, 3.438, 9.516], [7.719, 7.21, 10.149], [1.462, 7.682, 7.387], [6.107, 0.413, 7.783], [0.397, 0.464, 3.423], [0.876, 4.853, 0.187], [2.303, 3.23, 7.519], [6.35, 5.864, 4.715], [6.576, 3.167, 1.463], [3.058, 9.937, 7.611], [9.903, 2.164, 2.065], [7.215, 1.381, 10.844], [5.088, 9.968, 6.228], [4.519, 10.052, 1.395], [5.959, 6.032, 8.341], [1.063, 1.553, 0.984], [7.3, 7.669, 6.434]], "Ti": [[0.357, 8.14, 0.913], [1.656, 3.273, 1.0], [8.58, 2.132, 5.397], [6.587, 2.23, 2.996], [6.726, 10.905, 6.106], [8.832, 10.071, 0.664], [8.62, 9.557, 3.511], [11.164, 11.01, 4.994], [10.928, 0.584, 1.69], [8.963, 1.748, 10.172], [4.797, 10.58, 8.369], [1.602, 9.006, 8.882], [5.282, 9.946, 3.099], [9.668, 7.548, 9.612], [9.326, 6.746, 2.289], [10.379, 4.935, 11.011], [5.707, 0.149, 0.426]], "W": [[3.253, 10.549, 5.801], [5.816, 7.479, 7.433], [3.315, 2.674, 8.915], [6.464, 6.651, 0.084], [1.161, 6.881, 5.831], [0.823, 3.084, 6.155]]}}, "structure_relaxed_by_dft": {"cubic_cell_side_angstrom": 11.191, "positions_angstrom": {"Nb": [[9.574, 10.103, 8.22], [8.005, 6.299, 5.108], [4.294, 6.623, 4.279], [10.125, 3.715, 3.052], [9.043, 4.162, 8.092], [3.42, 9.05, 11.153], [3.48, 3.785, 3.773], [6.158, 3.082, 10.684]], "O": [[7.291, 6.446, 1.609], [8.754, 8.598, 1.809], [3.119, 7.99, 9.609], [10.804, 3.598, 7.605], [2.004, 3.023, 4.76], [5.081, 8.117, 3.373], [2.206, 8.184, 1.111], [9.529, 4.819, 1.502], [6.881, 1.261, 5.185], [8.084, 3.016, 3.737], [2.406, 7.26, 4.536], [3.865, 4.926, 5.222], [5.039, 2.817, 3.878], [9.599, 0.773, 5.207], [11.053, 9.823, 1.132], [8.295, 10.253, 6.786], [1.55, 9.951, 5.45], [3.288, 0.965, 6.058], [4.815, 1.83, 11.046], [6.043, 0.622, 2.316], [8.341, 2.793, 7.008], [4.778, 10.44, 10.238], [4.387, 7.367, 6.228], [4.951, 3.414, 8.974], [0.703, 3.933, 2.625], [8.989, 10.962, 2.382], [0.178, 10.112, 7.97], [9.534, 8.123, 7.975], [11.01, 7.28, 2.52], [10.003, 6.917, 0.344], [5.723, 8.819, 8.593], [8.602, 5.396, 6.773], [0.35, 8.054, 10.007], [9.729, 0.552, 0.127], [3.863, 5.53, 2.84], [9.256, 0.77, 8.734], [3.561, 0.925, 8.715], [10.676, 7.191, 5.411], [3.165, 3.231, 1.902], [1.142, 5.11, 6.052], [2.393, 3.047, 10.346], [10.118, 3.218, 10.321], [9.193, 5.402, 3.839], [10.49, 3.261, 5.0], [10.154, 9.579, 4.519], [9.819, 5.641, 9.29], [2.094, 10.111, 10.316], [5.796, 5.036, 10.877], [3.926, 10.46, 4.077], [7.07, 10.147, 0.417], [9.237, 9.462, 10.051], [8.376, 7.675, 3.893], [5.087, 7.783, 0.235], [0.606, 1.321, 6.293], [6.924, 10.014, 4.197], [7.766, 3.496, 9.509], [7.713, 7.187, 10.123], [1.453, 7.637, 7.41], [6.166, 0.392, 7.841], [0.542, 0.377, 3.378], [0.897, 4.894, 0.214], [2.306, 3.189, 7.508], [6.297, 5.884, 4.658], [6.546, 3.226, 1.416], [3.085, 9.866, 7.649], [9.942, 2.133, 2.181], [7.21, 1.41, 10.811], [5.119, 9.953, 6.31], [4.484, 10.103, 1.417], [5.961, 6.022, 8.194], [1.037, 1.58, 0.953], [7.291, 7.728, 6.366]], "Ti": [[0.366, 8.125, 0.918], [1.668, 3.288, 0.986], [8.516, 2.133, 5.332], [6.525, 2.293, 2.953], [6.747, 10.915, 6.143], [8.831, 10.068, 0.684], [8.647, 9.57, 3.546], [11.182, 10.997, 4.941], [10.953, 0.576, 1.702], [8.988, 1.75, 10.194], [4.831, 10.547, 8.387], [1.652, 8.948, 8.911], [5.306, 9.926, 3.105], [9.67, 7.531, 9.624], [9.322, 6.742, 2.286], [10.392, 4.933, 11.019], [5.7, 0.171, 0.421]], "W": [[3.242, 10.472, 5.835], [5.791, 7.512, 7.354], [3.331, 2.648, 8.906], [6.46, 6.663, 0.081], [1.122, 6.874, 5.832], [0.792, 3.068, 6.195]]}}, "run_times": ["melt and quench on the learned potential PET-MAD-S 1.6 (with VASP's single points, to correct its pressure), 6 runs (100 to 103 atoms): 9,106 to 13,223 s each on 4 vCPUs (Intel Xeon).", "r²SCAN+rVV10 relaxation in VASP, 6 runs (100 to 103 atoms): 545 to 9,752 s each on 16 vCPUs (AMD EPYC, Intel Xeon).", "r²SCAN response to a field in VASP, 4 runs (100 to 103 atoms): 3,234 to 5,670 s each on 16 vCPUs (AMD EPYC, Intel Xeon).", "r²SCAN+rVV10 force constants in VASP, 4 runs (100 to 103 atoms): 609 to 1,027 s each on 16 vCPUs (AMD EPYC, Intel Xeon).", "r²SCAN+rVV10 elastic constants in VASP, 6 runs (100 to 103 atoms): 1,532 to 3,253 s each on 16 vCPUs (AMD EPYC, Intel Xeon).", "HSE06 levels in VASP, 4 runs (100 to 103 atoms): 318 to 436 s each on 16 vCPUs (AMD EPYC).", "r²SCAN optical spectrum in VASP, 4 runs (100 to 103 atoms): 626 to 1,045 s each on 16 vCPUs (AMD EPYC, Intel Xeon).", "r²SCAN response to a field in VASP (again, by damped steps, as the Born charges had missed their sum rule) (100 atoms): 5,224 s on 16 vCPUs (AMD EPYC)."]}